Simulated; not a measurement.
{"formula": "Sr2AgIrO6", "space_group": "P-1", "property": "surface energy and band edges", "of": {"face": "(0 1 0)", "termination": "O, with O at 0.44 Å and O at 1.05 Å beneath it as cut"}, "method": {"name": "r²SCAN on a slab, with HSE06 for the band edges that are marked so", "program": "dft", "known_error": "Magnets with a gap are untested, and on ten faces of other crystals ionisation energies were on average 0.8 eV too low in r²SCAN and 0.4 eV off in HSE06, and up to 1.7 and 1.1 too low."}, "notes": ["The slab was started in the crystal's magnetic order, and no other was tried at the face.", "The moments are sizes, for each element's outermost atoms, however deep those lie. Each is within a sphere whose radius is about 0.4 of its atom's shortest bond, so a change in that bond at the face changes the value by that alone.", "The cut parts a slightly buckled plane of atoms, and a face that ends in the whole plane can have very different values.", "The cut breaks 13.2 Sr–O (2.46 to 2.86 Å) and 4.4 Ag–O (2.13 Å) bonds per nm², besides 4.4 Ag–O (2.76 Å) contacts, for the two new faces together.", "The slab's atoms weren't shaken in DFT, so any distortion that orders the orbitals at the face may have been missed. In our tests with a U on six faces whose ions have a choice of orbitals, shaking lowered two surface energies, by 12 and 23%.", "The slab is bare and stoichiometric. A learned potential (PET-OMat) chose its cut and starting positions, from which r²SCAN relaxed it, with its middle held. A reconstruction may have been missed.", "The values leave out spin–orbit coupling.", "The remaining notes are on the crystal's structure and ground state.", "The magnetic orders were compared without spin–orbit coupling, which is strong on Ir, and can change which is lowest.", "r²SCAN can choose the wrong magnetic order, or give one to a crystal that really has none."], "caution": "The crystal's structure or ground state is in some doubt; see the notes after the results.", "structure": {"cell": {"a": 5.815, "b": 6.119, "c": 7.799, "alpha": 86.46, "beta": 87.59, "gamma": 82.81}, "sites": [["Ag", "2i", 0.2419, 0.2532, 0.2514], ["Sr", "2i", 0.2573, 0.7398, 0.4898], ["Sr", "2i", 0.2634, 0.7755, 0.0044], ["Ir", "2i", 0.2397, 0.2516, 0.7514], ["O", "2i", 0.0615, 0.5789, 0.2557], ["O", "2i", 0.0896, 0.0024, 0.6998], ["O", "2i", 0.1742, 0.187, 0.9926], ["O", "2i", 0.3077, 0.3206, 0.5107], ["O", "2i", 0.3982, 0.4931, 0.7992], ["O", "2i", 0.4655, 0.94, 0.2383]], "relaxed_in": "r²SCAN", "starting_structure": "a calculated one from the Alexandria database", "slab": {"atoms": 80, "thickness_A": 24.2, "surface_cell": {"a": 5.82, "b": 7.8, "gamma": 92.4}}}, "values": {"surface_energy_J_per_m2": 0.74, "ionisation_energy_eV": 5.37, "electron_affinity_eV": 4.99, "ionisation_energy_hse06_eV": 6.07, "electron_affinity_hse06_eV": 4.67, "gap_at_face_eV": 0.38, "tensile_surface_stress_averaged_over_directions_N_per_m": 0.0, "outer_atoms_move_out_from_slab_middle_A": {"O": -0.39}, "moment_within_spheres_of_topmost_atoms_μB": {"Ir": 0.66}, "their_moment_within_spheres_in_the_crystal_μB": {"Ir": 1.0}}, "ground_state": {"method": "r²SCAN", "program": "dft", "energy_above_hull_meV_per_atom": 28, "magnetic_order": "antiferromagnetic", "kind_of_order_is_decided_in_this_method": false}, "notes_on_the_results": {"notes": ["The remaining notes are on the crystal's structure and ground state.", "The crystal's relaxation began in space group R3 with 10 atoms in the primitive cell, and didn't keep that symmetry.", "The magnetic order is undecided, since the states that were compared may fill their orbitals differently.", "Against the structure on which the magnetic orders were first compared, the lowest one's relaxation strains the crystal by up to 9.5% and shifts atoms by up to 0.47 Å.", "Without a U, the gap in r²SCAN of a compound with moments on an open d shell can be several times too narrow."]}, "run_times": {"this_property": ["The learned potential PET-OMat, first guess at the structure, which DFT may not use (40 atoms): 10 s on 4 vCPUs (AMD EPYC).", "The learned potential PET-OMat, screening and relaxations of candidate slabs, 4 runs: from 2.8 min (at most 96 atoms, 1 face) to 15 min (at most 200 atoms, 11 faces) on 16 vCPUs, summing to 28 min.", "r²SCAN relaxation in a fixed cell, 9 runs (spin-polarised, cell with vacuum): from 46 s (40 atoms, 12 k-points, 8 steps) to 16 min (120 atoms, 21 k-points, 11 steps) on 16 vCPUs, summing to 59 min.", "r²SCAN single point, 16 runs (spin-polarised): from 21 s (40 atoms, 9 k-points, cell with vacuum) to 14 min (120 atoms, 15 k-points, cell with vacuum) on 16 vCPUs, summing to 61 min.", "r²SCAN single point, 2 runs (120 atoms, 50 k-points, spin-polarised, cell with vacuum): 7.6 to 17 min each on 32 vCPUs.", "r²SCAN single point with band energies, 5 runs (spin-polarised): from 26 s (40 atoms, 18 k-points, bands at 1 k-point) to 17 min (120 atoms, 12 k-points, bands at 17 k-points, cell with vacuum) on 16 vCPUs (Intel Xeon), summing to 40 min.", "r²SCAN single point with band energies (120 atoms, 50 k-points, bands at 22 k-points, spin-polarised, cell with vacuum): 11 min on 32 vCPUs (AMD EPYC).", "HSE06 single point with band energies (40 atoms, 18 k-points, bands at 5 k-points, spin-polarised): 1.7 min on 32 vCPUs (Intel Xeon).", "HSE06 single point, 3 runs (spin-polarised, cell with vacuum): from 2.3 min (40 atoms, 9 k-points) to 34 min (80 atoms, 6 k-points) on 16 vCPUs, summing to 48 min.", "Together these used 83 vCPU-hours.", "These runs were for 4 cuts of its faces together."]}}